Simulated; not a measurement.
{"formula": "ZrNi4Au", "space_group": "F-43m", "property": "Mössbauer parameters", "of": {"nucleus": "197Au"}, "method": {"name": "r²SCAN", "program": "dft", "known_error": "In our tests on ten salts, and no alloy, its splittings missed the measured ones by 0.4 mm/s on average, and by as much where they were small."}, "notes": ["The parameters are for atoms at rest. They are calculated with harder PAW data than usual. Velocities are for the γ ray of 77.3 keV.", "The hyperfine field rests on the calculated magnetic order, leaves out its orbital and dipolar parts, which can be as large, and isn't given as a value. It has hardly been tested at this nucleus, and may be several times off.", "The line was fitted to shifts from −1.47 to +2.45 mm/s, so one outside that range may be further off.", "The values leave out spin–orbit coupling."], "caution": "The crystal's structure or ground state is in some doubt; see the notes after the results.", "structure": {"cell": {"a": 6.779}, "sites": [["Zr", "4a", 0, 0, 0], ["Ni", "16e", 0.6244, 0.6244, 0.6244], ["Au", "4c", 0.25, 0.25, 0.25]], "relaxed_in": "r²SCAN", "starting_structure": "a calculated one, made by putting other elements into a structure from the Materials Project or the Crystallography Open Database and relaxing it with the learned potential PET-OMat"}, "values": {"sites": {"Au": {"isomer_shift_mm_per_s": null, "quadrupole_splitting_mm_per_s": 0, "contact_hyperfine_field_T": null}}}, "ground_state": {"method": "r²SCAN", "program": "dft", "energy_above_hull_meV_per_atom": 0, "magnetic_order": "ferromagnetic", "kind_of_order_is_decided_in_this_method": false}, "notes_on_the_results": {"notes": ["At Au the isomer shift comes out as +2.95 mm/s.", "At Au the calculation gives a contact hyperfine field of +13.1 T, counted as positive along the crystal's net spin moment.", "By Löwdin's projections, Au's d orbitals hold 9.61 electrons. These counts move charge from anions to cations, so they compare only between sites with like neighbours, and to about 0.03 electron.", "The isomer shift is against a source in Pt, from the density at the nucleus by a straight line that is fitted to the measured shifts of 12 sites. It misses those by nearly a fifth of their range, so the shift isn't given as a value.", "The remaining notes are on the crystal's structure and ground state.", "The magnetic order is undecided, since the lowest states are too close to rank with confidence. DFT often gives a metal weak moments that the real one lacks, so this one's may not be real."]}, "run_times": {"this_property": ["r²SCAN single point with electric field gradients (6 atoms, 17×17×17 k-mesh, spin-polarised, 800 eV cutoff): 78 s on 16 vCPUs (AMD EPYC).", "r²SCAN single point with electric field gradients (6 atoms, 13×13×13 k-mesh, spin-polarised, 800 eV cutoff): 98 s on 4 vCPUs (AMD EPYC).", "r²SCAN single point (6 atoms, 11×11×11 k-mesh, spin-polarised): 70 s on 4 vCPUs (AMD EPYC).", "Together these used 32 vCPU-minutes."]}}